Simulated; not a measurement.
{"formula": "KPd2Se3", "space_group": "R-3m", "property": "effective masses", "method": {"name": "r²SCAN+rVV10 without spin–orbit coupling or phonons, as the bare bands' conductivity masses, averaged over each edge's carriers at 300 K", "program": "The DFT code and BoltzTraP2 26.3.1", "known_error": "In our tests against HSE06 with spin–orbit coupling, r²SCAN's mean masses were 8% off for the electrons of 12 semiconductors and 13% off for the holes of nine, which were mostly too light."}, "notes": ["A carrier's mass is the harmonic mean over directions.", "The distance to the next band is the least at one k-point, among the states within 0.1 eV of the edge.", "Coordinates of k are in the reciprocal axes of the conventional cell."], "caution": "The crystal's structure or ground state is in some doubt; see the notes after the results.", "values": {"electron_mass_mₑ": 0.32, "electron_masses_by_direction_mₑ": {"in the ab plane": 0.28, "along c": 0.48}, "electron_density_of_states_mass_mₑ": 0.67, "effective_density_of_conduction_states_at_300_K_per_cm3": 1.4e+19, "conduction_bottom_at": "zone-boundary point k = (0, 0.5, 1)", "distance_to_the_next_conduction_band_eV": 0.32, "hole_mass_mₑ": 1.8, "hole_masses_by_direction_mₑ": {"in the ab plane": 1.8, "along c": 1.7}, "hole_density_of_states_mass_mₑ": 6.9, "effective_density_of_valence_states_at_300_K_per_cm3": 4.6e+20, "valence_top_at": "near k = (0.11, 0.44, 1)", "distance_to_the_next_valence_band_eV": 0.0}, "structure": {"cell": {"a": 7.286, "c": 19.276}, "sites": [["K", "6c", 0, 0, 0.2005], ["Pd", "3a", 0, 0, 0], ["Pd", "9e", 0.5, 0, 0], ["Se", "18h", 0.1629, 0.8371, 0.5991]], "relaxed_in": "r²SCAN+rVV10", "starting_structure": "a calculated one, made by putting other elements into a structure from the Materials Project or the Crystallography Open Database and relaxing it with the learned potential PET-OMat"}, "ground_state": {"method": "r²SCAN+rVV10", "program": "dft", "energy_above_hull_meV_per_atom": 0, "magnetic_order": "none"}, "notes_on_the_results": {"notes": ["The valence band comes within 0.02 eV of its top at the zone-boundary point k = (0, 0.5, 1) too.", "The remaining notes are on the crystal's structure and ground state.", "At its size, the gap in r²SCAN+rVV10 is typically 20 to 40% too narrow, by our tests, and can be under half the real one."]}, "run_times": {"this_property": ["r²SCAN+rVV10 single point with band energies, 6 runs (12 atoms, 108 k-points): from 9 s (bands at 185 k-points) to 66 s (bands at 320 k-points) on 16 vCPUs, summing to 2.7 min.", "r²SCAN+rVV10 single point with band energies (12 atoms, 108 k-points, bands at 1 k-point): 24 s on 4 vCPUs (Intel Xeon).", "BoltzTraP2, band interpolation and Boltzmann transport (12 atoms, 6 bands, 714 irreducible k-points): 22 s on 4 vCPUs (AMD EPYC).", "Together these used 46 vCPU-minutes."]}}